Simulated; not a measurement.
{"formula": "HfNb2Ga2", "space_group": "P4/mbm", "property": "orbital make-up of the electronic states", "method": {"name": "r²SCAN, with Löwdin's projections of the states", "program": "our DFT code", "known_error": "In our tests on 61 crystals, our DFT code and VASP agreed within 0.05 eV on a centre and 1 point on a share nine times in ten, but another choice of orbitals often changes a share by 10 to 60% of itself, and typically moves a centre by 0.1 eV, or by 0.3 for an early metal's d and 0.7 for a metal's p."}, "notes": ["Our DFT code projects the states on free atoms' orbitals, made orthogonal by Löwdin's method, and our own script averages over energy, so counts and shares are approximate.", "A shell's centre is the mean energy of the middle 80% of its filled states, over all its element's atoms, and its marks are the means around their 10% and 90% points. Its count includes its share of the bonds, so a formally empty shell has one too.", "Energies are from the Fermi level, and states are counted down to −17 eV. A shell may have gaps between its marks, so its centre is a mean and needn't be a level. Weight in a distant band can pull a mark far out, and the centre too.", "Densities of states are of both spins, and are converged to about 5%, except beside narrow peaks and in dips. Those at the Fermi level are averaged over about 0.1 eV, so beside a steep edge they take in its tail.", "The rest of the states lies in shells that aren't named, such as most elements' outer s, or in no orbital, as between the atoms. Most metals' empty p shells aren't projected on, so their neighbours' counts and shares take in part of that weight.", "These states are calculated without spin–orbit coupling, which would split Hf 5d."], "values": {"filled_shells": {"Hf 5d": {"electrons_per_atom": 2.9, "centre_eV": -1.55, "lower_mark_eV": -4.8, "upper_mark_eV": -0.3}, "Nb 4d": {"electrons_per_atom": 4.3, "centre_eV": -1.68, "lower_mark_eV": -4.9, "upper_mark_eV": -0.4}, "Ga 4s": {"electrons_per_atom": 1.0, "centre_eV": -6.93, "lower_mark_eV": -8.8, "upper_mark_eV": -3.7}, "Ga 4p": {"electrons_per_atom": 2.3, "centre_eV": -2.64, "lower_mark_eV": -6.1, "upper_mark_eV": -1.0}}, "states_at_the_fermi_level_per_eV_per_atom": 0.61, "mean_states_per_eV_per_atom_in_ranges_from_the_fermi_level": {"−1.5 to 0 eV": 1.01, "−0.3 to 0 eV": 0.76, "0 to 0.3 eV": 0.51, "0 to 1.5 eV": 0.39}, "shares_at_the_fermi_level_percent": {"Nb 4d": 63, "Hf 5d": 23, "Ga 4p": 7, "the rest": 7}, "states_at_the_fermi_level_per_eV_per_atom_of_its_element": {"Hf 5d": 0.7, "Nb 4d": 0.96, "Ga 4s": 0.006, "Ga 4p": 0.1}}, "structure": {"cell": {"a": 7.059, "c": 3.493}, "sites": [["Hf", "2a", 0, 0, 0], ["Nb", "4h", 0.1743, 0.6743, 0.5], ["Ga", "4g", 0.3757, 0.8757, 0]], "relaxed_in": "r²SCAN", "starting_structure": "a calculated one from the Alexandria database"}, "ground_state": {"method": "r²SCAN", "program": "our DFT code", "energy_above_hull_meV_per_atom": 21, "magnetic_order": "none"}, "notes_on_the_results": {"notes": ["Within 1.5 eV of the Fermi level the density of states, per eV and atom and averaged over about 0.1 eV, is highest (1.42) at −1.10 eV. It stays above half of that from −2.28 to −0.12 eV, which reaches beyond those 1.5 eV. Within 1.5 eV of the Fermi level it is lowest (0.27) at +0.80 eV."]}, "run_times": {"this_property": ["Our DFT code, r²SCAN single point with density of states (10 atoms, 250 k-points, 1,900-point k-mesh for the density of states): 25 s on 16 vCPUs (AMD EPYC)."]}}